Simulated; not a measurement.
{"formula": "Cs2NaRuF6", "space_group": "Fm-3m", "property": "Bader charges", "method": {"name": "r²SCAN, with Bader's analysis of the density", "program": "our DFT code", "known_error": "In our tests on over 100 crystals, our DFT code's and VASP's mean charges of an element differed by 0.01 e in the median, and by about 0.3 e at most, in perchlorates, where our DFT code's match a calculation with all the electrons."}, "notes": ["A Bader charge is not an oxidation state: in a salt it's usually smaller, and in an alloy it also counts how the atoms share the space.", "Our own script averages the atoms' charges, and gives any maximum of the density on a bond between two like atoms of a non-metal or metalloid to those atoms.", "The remaining notes are on the crystal's structure and ground state.", "r²SCAN can choose the wrong magnetic order, or give one to a crystal that really has none."], "caution": "The crystal's structure or ground state is in some doubt; see the notes after the results.", "values": {"mean_charges_e": {"Cs": 0.92, "Na": 0.92, "Ru": 1.77, "F": -0.75}, "mean_basin_volumes_Å3": {"Cs": 30.6, "Na": 8.5, "Ru": 12.0, "F": 14.3}}, "structure": {"cell": {"a": 8.752}, "sites": [["Cs", "8c", 0.25, 0.25, 0.25], ["Na", "4a", 0, 0, 0], ["Ru", "4b", 0.5, 0.5, 0.5], ["F", "24e", 0.2693, 0, 0]], "relaxed_in": "r²SCAN", "starting_structure": "a calculated one from the Materials Project"}, "ground_state": {"method": "r²SCAN", "program": "our DFT code", "energy_above_hull_meV_per_atom": 0, "magnetic_order": "antiferromagnetic", "kind_of_order_is_decided_in_this_method": false}, "notes_on_the_results": {"notes": ["The remaining notes are on the crystal's structure and ground state.", "The magnetic order is undecided, since the lowest states are too close to rank with confidence.", "The gap depends on the order: in r²SCAN and on the same k-points, another state, with a net moment of 1.0 μB per formula unit, has a gap that is 0.07 eV narrower.", "A distortion to a lower symmetry strains the crystal by up to 0.9% and shifts atoms by up to 0.03 Å, which is averaged out in the structure that is given.", "Without a U, the gap in r²SCAN of a compound with moments on an open d shell can be several times too narrow.", "The ground state leaves out spin–orbit coupling, which is strong on Ru, and can change or remove the moments, and with them the order and any gap."]}, "run_times": {"this_property": ["Our DFT code, r²SCAN single point with Bader charges (20 atoms, 108 k-points, spin-polarised): 18 s on 16 vCPUs (Intel Xeon)."]}}